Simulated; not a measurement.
{"formula": "ZrHg", "space_group": "P4/mmm", "property": "plasma frequency and Fermi velocity", "method": {"name": "r²SCAN", "program": "The DFT code and BoltzTraP2 26.3.1", "known_error": "In our tests on 28 metals, its plasma frequencies missed the measured ones by 13% in the median and were mostly too high, most of all in the magnets Fe and FeSn, at 1.7 and 2.6 times the measured."}, "notes": ["BoltzTraP2 interpolated the bands from 540 irreducible k-points. The sums over the Fermi surface are at 300 K, without spin–orbit coupling, averaged over magnetic domains. The plasma frequency is Drude's, unscreened. All electrons are taken to have one mean free path λ, which isn't calculated. Correlations that make electrons heavier are left out.", "These are the figures of the magnetic order that is given, and can change much with that order.", "The remaining notes are on the crystal's structure and ground state.", "r²SCAN can give a metal moments that are too large, or that the real one lacks, and can choose the wrong order."], "caution": "The crystal's structure or ground state is in some doubt; see the notes after the results.", "values": {"plasma_frequency_eV": 4.02, "rms_fermi_velocity_1e5_m_per_s": 5.01, "resistivity_times_mean_free_path_1e-16_ohm_m2": 16.9, "lowest_plasma_frequency_eV": 3.53, "highest_plasma_frequency_eV": 4.25, "resistivity_times_mean_free_path_along_best_axis_1e-16_ohm_m2": 14.8, "resistivity_times_mean_free_path_along_worst_axis_1e-16_ohm_m2": 23.5}, "structure": {"cell": {"a": 3.18, "c": 4.223}, "sites": [["Zr", "1a", 0, 0, 0], ["Hg", "1d", 0.5, 0.5, 0.5]], "relaxed_in": "r²SCAN", "starting_structure": "a measured one from the Crystallography Open Database"}, "ground_state": {"method": "r²SCAN", "program": "dft", "energy_above_hull_meV_per_atom": 0, "magnetic_order": "antiferromagnetic", "kind_of_order_is_decided_in_this_method": false}, "notes_on_the_results": {"notes": ["The plasma frequency is 4.25 eV in the ab plane and 3.53 along c, with a root mean square of 4.02. On their own k-mesh, these sums have 0.53 states per eV and atom at the Fermi level.", "The resistivity times λ is 14.8 × 10⁻¹⁶ Ω m² in the ab plane and 23.5 along c, with a harmonic mean of 16.9.", "The remaining notes are on the crystal's structure and ground state.", "Learned potentials relaxed some other structures of this formula and put them higher, and DFT didn't calculate them, so one may still be lower.", "The magnetic order is undecided, since the lowest states are too close to rank with confidence.", "In its magnetic order, a distortion strains the crystal by up to 1.3% and shifts atoms by up to 0.02 Å, which is averaged out in the structure that is given."]}, "run_times": {"this_property": ["r²SCAN single point with band energies, 5 runs (8 atoms, 1,280 k-points, spin-polarised): from 30 s (bands at 224 k-points) to 54 s (bands at 90 k-points) on 16 vCPUs (AMD EPYC), summing to 3.4 min.", "BoltzTraP2, band interpolation and Boltzmann transport, 3 runs (8 atoms, 16 bands): from 10 s (90 irreducible k-points) to 11 s (540 irreducible k-points) on 4 vCPUs (Intel Xeon), summing to 31 s.", "Together these used 56 vCPU-minutes."]}}